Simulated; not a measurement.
{"formula": "Y2NiCoO6", "space_group": "R-3", "property": "electric field gradients and quadrupole couplings", "method": {"name": "r²SCAN+U (U = 2.4 eV on Ni and 2.3 eV on Co)", "program": "our DFT code", "known_error": "In our tests on 74 crystals, none a known magnet or with a U, 83 quadrupole couplings lay typically 10% from the measured ones, but small ones can be far off, and in four salts with nearly degenerate d orbitals Fe's Mössbauer splittings were mostly 1.6 to 3 times too large."}, "notes": ["The gradients are for atoms at rest. Vzz is the tensor's principal value of largest size. A coupling is the size of eQVzz/h, for the isotope's tabulated quadrupole moment Q (Stone, IAEA, INDC(NDS)-0833, 2021).", "The gradient at Ni is less sure than the known error says. In our repeats of gradients over 0.3 × 10²¹ V/m² that passed our other checks, our DFT code's and VASP's sizes differed by over a quarter at 17 of 48 sites of Ni and 12 of 44 of Ir, against 4% of all others.", "The gradients are those of the magnetic state, whose order, uneven filling of the orbitals or slight distortion can give a site a gradient or an asymmetry that the structure's symmetry forbids. Where it makes a site's atoms differ, the largest is given. An NQR line leaves out the hyperfine field of that order, which would split it.", "The remaining notes are on the crystal's structure and ground state.", "In our tests on oxides, the gap in r²SCAN with a U missed measured ones by 0.5 eV on average, and was about as often too wide as too narrow.", "r²SCAN+U can choose the wrong magnetic order, or give one to a crystal that really has none."], "caution": "The crystal's structure or ground state is in some doubt; see the notes after the results.", "structure": {"cell": {"a": 5.409, "c": 12.546}, "sites": [["Y", "6c", 0, 0, 0.2544], ["Ni", "3a", 0, 0, 0], ["Co", "3b", 0, 0, 0.5], ["O", "18f", 0.0165, 0.4194, 0.2505]], "relaxed_in": "r²SCAN+U (U = 2.4 eV on Ni and 2.3 eV on Co)", "starting_structure": "a guess, made by putting other elements into another crystal's structure, and relaxing or resizing it with learned potentials"}, "values": {"sites": {"Y": {"Vzz_1e21_V_per_m2": 10.7, "asymmetry": 0.0}, "Ni": {"Vzz_1e21_V_per_m2": 0.104, "asymmetry": 0.0, "isotope": "61Ni", "quadrupole_coupling_size_MHz": 0.408, "highest_NQR_line_MHz": 0.204}, "Co": {"Vzz_1e21_V_per_m2": 12.9, "asymmetry": 0.0, "Vzz_axis": "along c", "isotope": "59Co", "quadrupole_coupling_size_MHz": 131, "highest_NQR_line_MHz": 28.1}, "O": {"Vzz_1e21_V_per_m2": 9.13, "asymmetry": 0.27, "isotope": "17O", "quadrupole_coupling_size_MHz": 5.65, "highest_NQR_line_MHz": 1.67}}}, "ground_state": {"method": "r²SCAN+U", "program": "our DFT code", "energy_above_hull_meV_per_atom": 49, "magnetic_order": "ferromagnetic"}, "notes_on_the_results": {"notes": ["By Löwdin's projections, Co's d orbitals hold 7.07 electrons, and dxy + dx²−y² − (dxz + dyz)/2 − dz² is +0.40, with z along the axis of Vzz. These counts move charge from anions to cations, so they compare only between sites with like neighbours, and to about 0.03 electron. A positive imbalance makes Vzz more positive, but uneven p orbitals, which aren't counted, often outweigh it.", "The remaining notes are on the crystal's structure and ground state.", "The crystal lies 49 meV per atom above another structure of this formula, one built by analogy with a form of Sm₂NiCoO₆, in space group P2_1/c.", "The electrons with a U may settle in several states, and this is the lowest that a search found in this cell."]}, "run_times": {"this_property": ["Our DFT code, r²SCAN+U single point with electric field gradients (10 atoms, 8×8×8 k-mesh, spin-polarised): 17 s on 16 vCPUs (AMD EPYC).", "Our DFT code, r²SCAN+U single point (10 atoms, 8×8×8 k-mesh, spin-polarised): 21 s on 16 vCPUs (AMD EPYC).", "Together these used 10 vCPU-minutes."]}}